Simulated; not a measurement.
{"step": "AlClI2* → AlClI* + I*", "face": "θ-CuAl₂(101)", "about": "Part of a network of reactions for the thermal atomic layer deposition of CuAl2 on itself. The slab was cut from the crystal at rev-vdW-DF2's lattice (a = 6.044, c = 4.870 Å), and is 6.3 Å thick, with its lowest 42% of atoms held and Al and Cu outermost. In rev-vdW-DF2 its surface energy is 20% above that of the lowest face that was tried, (001), at chemical potentials midway between those of the film's equilibria with its two neighbouring solids. In rev-vdW-DF2's tests of this slab with Cl, CO and an adatom, a finer k-mesh than the energies' moved an energy of adsorption by up to 0.03 eV (2.5%), a wider cell (where the site was the same) by 0.01 eV (1.1%), and more held layers by 0.11 eV (10.4%), where the percentages are of those energies' mean size. By rev-vdW-DF2's static energies this ending would take up more Al even at the film's Al-poor limit, so a lone fragment here binds to a face that would probably be partly covered. The film is taken to be this form of the crystal, though it may grow in another, or be amorphous.", "method": "Plane-wave PAW DFT in our DFT code. rev-vdW-DF2 made the structures and vibrations, from starts that learned potentials proposed, and r²SCAN+rVV10, optB88-vdW and RPBE are single points on those structures. optB88-vdW is close kin to rev-vdW-DF2, so their agreement shows little, and RPBE has no dispersion, so it binds large fragments too weakly. A star marks what is adsorbed. Each fragment is alone in its cell on a clean face, where a film that grows is crowded and rough. Energies are electronic, with no zero-point energy unless they say so. The slab is Al48Cu24, with its lowest 30 atoms held, in a cell of 1.41 nm² by 22.5 Å, with a dipole correction. Its k-mesh is 2×2 shifted for structures and 3×3 shifted for energies, which are extrapolated from a Gaussian smearing of 0.2 eV. Each energy had a search for lower electronic states. rev-vdW-DF2's also tested for a magnet, and the other methods have spin only where it found one. Wavenumbers are with the slab held still, so by the reduced mass the stretch of a bond to one of its atoms is too low, by up to about half where that atom is much the lighter. Reactants and products are each at their lowest found, and apart, from runs that aren't among those timed here. Free molecules and solids were relaxed in rev-vdW-DF2 too, in cells and meshes of their own, and each method has one cutoff for them and the slab. Atoms count as bonded within 1.22 times the sum of their covalent radii plus 0.1 Å, and hollows of different stacking aren't told apart.", "search": "The learned potential PET-MAD began 18 scans and 40 guesses with the bonds half made, and refined the lowest, which it also tried at 24 other places. Another learned potential climbed from 32 copies of the lowest tops. DFT tried 4 of the lowest paths, and a lower one may exist. Moves between sites and conformers are taken to be faster than the step. One calculator jumped between all these structures, which is the likely cause of any warning on its trajectory's energy.", "known_errors": ["Against 15 barriers of small molecules on Ru, Rh, Ir and NiAl, derived from measurements (three are those of functionals that match molecular beams, one of them RPBE), the mean absolute error was 0.41 eV (46% of the mean size) in rev-vdW-DF2, 0.50 (55%) in r²SCAN+rVV10, 0.35 (39%) in optB88-vdW and 0.16 (18%) in RPBE. On average rev-vdW-DF2 put the 7 from the gas 0.56 eV (77%) too low, the 5 splittings on the surface 0.29 eV (31%) too low and the 3 recombinations 0.28 eV (22%) too high. In rev-vdW-DF2, 29 differences between them of over 0.2 eV (0.87 on average) were 58% off, and 86% had the right sign. So rev-vdW-DF2 missed our pass mark (0.2 eV and 25%, with differences under 50% off and 85% right in sign). RPBE met it. Trends between faces are barely tested. No measured case had a halogen, a precursor or a large ligand, or was on Mo or a silicide.", "In all 26 whole reactions that were checked against tabulated enthalpies (of metal halides, carbonyls and RuO₄), all four methods put the way from the gaseous precursor to the film too far uphill, by a mean 1.6 to 1.9 eV a molecule (47% to 57% of the mean size). Their spread doesn't show this error, and how it's shared among the steps is unknown.", "A random 162 steps were searched again on PET-MAD alone, about three times as hard and from another seed. In rev-vdW-DF2 its top was over 0.1 eV lower (about 14% of a typical barrier) in 24, and that much higher in 11. Only 10 of the lower ones were converged saddles that lead to the products, and those were at most 0.5 eV lower.", "As a test of the program alone, VASP made r²SCAN+rVV10 single points on the same structures for 1099 steps of smaller fragments without spin. Its barriers differed from our DFT code's by a mean 0.004 eV (0.6% of their mean size), and by at most 0.03."], "outcome": "The top is a saddle that was converged on DFT's forces, with a negative curvature along its mode. DFT relaxations from its two sides gave the structures before and after it. Those could stop at 0.05 eV/Å, so either may be a shelf and no true minimum.", "top_above_the_reactants_eV": {"rev-vdW-DF2": 0.01, "r²SCAN+rVV10": 0.0, "optB88-vdW": 0.0, "RPBE": 0.02, "range": "0.02 eV, of values near zero (0.01 eV without RPBE)"}, "top_above_the_free_molecule_eV": {"rev-vdW-DF2": -1.86, "r²SCAN+rVV10": -2.1, "optB88-vdW": -1.89, "RPBE": -0.9, "range": "1.20 eV, 71% of their mean size (0.24 eV without RPBE)", "signs": "agree"}, "reaction_energy_eV": {"rev-vdW-DF2": -0.1, "r²SCAN+rVV10": -0.15, "optB88-vdW": -0.09, "RPBE": -0.14, "range": "0.06 eV, 50% of their mean size (0.06 eV without RPBE)", "signs": "agree"}, "rates": {"about": "By transition-state theory, at kT/h over the highest in free energy of the top and the two sides, with no tunnelling, diffusion or count of equivalent paths. Where two fragments meet, a constant is per site, and is to be multiplied by both coverages. The adsorbate's atoms vibrate harmonically on a rigid slab, with imaginary modes and those under 50 cm⁻¹ raised to that, which understates the entropy of what is loosely bound.", "°C": [200, 300, 400], "forward": {"rev-vdW-DF2_zero_point_change_to_the_top_eV": 0.0, "rev-vdW-DF2_prefactor_over_the_top_at_300_°C_per_s": "2.2e+12", "log10_rate_constant_per_s": {"rev-vdW-DF2": [12.3, 12.3, 12.3], "r²SCAN+rVV10": [12.3, 12.4, 12.4], "optB88-vdW": [12.4, 12.4, 12.4], "RPBE": [12.2, 12.2, 12.3], "range": [0.2, 0.2, 0.1], "range_without_RPBE": [0.1, 0.1, 0.1]}}, "backward": {"rev-vdW-DF2_zero_point_change_to_the_top_eV": -0.01, "rev-vdW-DF2_prefactor_over_the_top_at_300_°C_per_s": "2.0e+12", "log10_rate_constant_per_s": {"rev-vdW-DF2": [11.2, 11.4, 11.5], "r²SCAN+rVV10": [10.8, 11.0, 11.2], "optB88-vdW": [11.4, 11.6, 11.7], "RPBE": [10.7, 10.9, 11.2], "range": [0.7, 0.7, 0.5], "range_without_RPBE": [0.6, 0.6, 0.5]}}, "from_the_gas": {"about": "Of an ideal gas that is trapped at every collision, and then either leaves or takes this step, on 15 sites a nm².", "collisions_per_site_and_s_at_10_Pa": [4500.0, 4100.0, 3800.0], "log10_chance_per_collision": {"rev-vdW-DF2": [0.0, 0.0, 0.0], "r²SCAN+rVV10": [0.0, 0.0, 0.0], "optB88-vdW": [0.0, 0.0, 0.0], "RPBE": [0.0, 0.0, 0.0], "range": [0.0, 0.0, 0.0], "range_without_RPBE": [0.0, 0.0, 0.0]}}}, "in_rev-vdW-DF2": {"apart": {"AlClI2*": "Al to 1 Al and 1 Cu; I to 1 Al (×2)", "AlClI*": "Al to 1 Al and 1 Cu; I to 1 Al", "I*": "I to 1 Al and 1 Cu"}, "along_the_path": {"before": {"eV_against_the_top_on_the_structures_mesh": -0.01, "parting_Al1–I4_Å": 2.86, "bonded": "Al to 1 Al and 1 Cu; I to 1 Al (×2)"}, "top": {"eV_against_the_top_on_the_structures_mesh": 0.0, "parting_Al1–I4_Å": 3.09, "bonded": "Al to 1 Al and 1 Cu; I to 1 Al (×2)"}, "after": {"eV_against_the_top_on_the_structures_mesh": -0.19, "parting_Al1–I4_Å": 4.34, "bonded": "Al to 1 Al and 1 Cu; I to 1 Al; I to 1 Al and 1 Cu"}}, "at_the_top": {"bonds_to_the_slab_Å": {"Al1–Cu(s)": [2.33], "Al1–Al(s)": [3.16], "I3–Al(s)": [3.16], "I4–Al(s)": [2.64]}, "own_bonds_Å": {"Al1–Cl2": 2.13, "Al1–I3": 2.63, "Al1–I4": 3.09}, "bader_charge_e": -0.27, "bader_charges_e": {"Al1": 1.86, "Cl2": -0.81, "I3": -0.67, "I4": -0.65}, "work_function_eV": {"clean": 4.6, "with_it": 4.96}, "d_band_centre_of_the_bonded_atoms_when_clean_eV": -3.3, "largest_move_of_a_slab_atom_Å": 0.21, "wavenumbers_cm-1": "31i 17 20 27 49 63 76 86 121 160 286 498", "structure_Å": "Al1 0.00 0.00 1.93; Cl2 0.75 1.22 3.50; I3 -2.26 -1.14 2.64; I4 1.98 -2.33 2.39; Cu(s) 0.23 0.19 -0.38; Al(s) -1.15 2.22 -0.01; Al(s) -4.01 -1.49 0.03; Al(s) 1.85 -1.57 -0.13"}}, "notes": ["No barrier was sought between the gas and its adsorbed state."], "run_times": ["a search for a fragment's poses with the learned potential PET-MAD (76 atoms): 361 s on 16 vCPUs (AMD EPYC).", "a search for a step's saddles with the learned potential PET-MAD (76 atoms): 562 s on 16 vCPUs (AMD EPYC).", "rev-vdW-DF2 search for a saddle and its ends in our DFT code, with the learned potential PET-MAD choosing the steps, 2 runs (76 atoms): 397 to 862 s each on 16 vCPUs (AMD EPYC, Intel Xeon).", "rev-vdW-DF2 relaxation of a slab in our DFT code (72 atoms): 53 s on 16 vCPUs (Intel Xeon).", "rev-vdW-DF2 single point on a slab in our DFT code, with a search for lower electronic states, 3 runs (72 to 76 atoms): 18 to 276 s each on 16 vCPUs (AMD EPYC, Intel Xeon).", "r²SCAN+rVV10 single point on a slab in our DFT code, with a search for lower electronic states, 2 runs (72 to 76 atoms): 120 to 152 s each on 16 vCPUs (AMD EPYC, Intel Xeon).", "optB88-vdW single point on a slab in our DFT code, with a search for lower electronic states, 2 runs (72 to 76 atoms): 28 to 32 s each on 16 vCPUs (AMD EPYC).", "RPBE single point on a slab in our DFT code, with a search for lower electronic states, 2 runs (72 to 76 atoms): 21 to 25 s each on 16 vCPUs (AMD EPYC).", "searches for saddles and their ends with a learned potential, and not DFT (76 atoms): 16 s on one shared H100.", "rev-vdW-DF2 force constants of an adsorbate by finite differences in our DFT code (76 atoms): 361 s on 16 vCPUs (AMD EPYC)."]}